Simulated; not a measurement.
{"formula": "Y3Ga5ZrO14", "space_group": "P321", "property": "band gap under pressure", "method": {"name": "r²SCAN, from cells of slightly less and more volume with the shape and atoms relaxed, at 0 K", "program": "dft", "known_error": "In our tests of r²SCAN on nine mostly stiff crystals without moments, the gap's dE/d ln V was on average 1.0 eV from the measured one and its dE/dP 7 meV per GPa, though a soft crystal's error per GPa can be many times that."}, "notes": ["The remaining notes are on the crystal's structure and ground state.", "The gap in r²SCAN is typically 20 to 30% too narrow, by our tests."], "values": {"gap_slope_with_pressure_meV_per_GPa": 32.7, "gap_slope_with_log_volume_eV": -4.7, "least_direct_gap_slope_with_log_volume_eV": -4.75, "hydrostatic_bulk_modulus_GPa": 144}, "structure": {"cell": {"a": 8.015, "c": 5.097}, "sites": [["Y", "3e", 0.4256, 0, 0], ["Ga", "2d", "1/3", "2/3", 0.4641], ["Ga", "3f", 0.7533, 0, 0.5], ["Zr", "1a", 0, 0, 0], ["O", "2d", "1/3", "2/3", 0.8182], ["O", "6g", 0.072, 0.2333, 0.7507], ["O", "6g", 0.1338, 0.6718, 0.2873]], "relaxed_in": "r²SCAN", "starting_structure": "a guess, made by putting other elements into another crystal's structure, and relaxing or resizing it with learned potentials"}, "ground_state": {"method": "r²SCAN", "program": "dft", "energy_above_hull_meV_per_atom": 80, "band_gap_eV": 4.46, "magnetic_order": "none"}, "notes_on_the_results": {"notes": ["With 2% less and more volume (steps of 0.02 in ln V), and the shape and atoms relaxed, the pressure changes by +3.01 and −2.75 GPa, which is a bulk modulus of 144 GPa. Each 1% of volume changes a by 0.41% and c by 0.18%.", "The r²SCAN gap changes by +93 meV when squeezed and by −95 meV when stretched, so dE/d ln V is −4.70 eV and dE/dP is 32.7 meV per GPa.", "The least direct gap changes by +94 meV when squeezed and by −96 meV when stretched, so its dE/d ln V is −4.75 eV and its dE/dP is 33.0 meV per GPa."]}, "run_times": {"this_property": ["r²SCAN relaxation in a fixed cell, 5 runs (23 atoms, 180 k-points): from 20 s (2 steps) to 55 s (4 steps) on 16 vCPUs (Intel Xeon), summing to 2.9 min.", "r²SCAN single point with band energies, 3 runs (23 atoms, 36 k-points, bands at 16 k-points): 26 to 31 s each on 4 vCPUs (Intel Xeon), summing to 87 s.", "Together these used 52 vCPU-minutes."]}}